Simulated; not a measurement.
{"formula": "RbBi2Br7", "space_group": "P-1", "property": "lattice thermal conductivity", "of": {"temperature_K": 300}, "method": {"name": "the phonons' Boltzmann equation with three-phonon, four-phonon and isotope scattering, and wave-like tunnelling between branches, on forces from r²SCAN+rVV10", "program": "The DFT code, phono3py 4.13 and FourPhonon 1.3, with our own scripts for the force constants", "known_error": "In our tests near 300 K, some in PBEsol, crystals that were too anharmonic for this method or had imaginary modes came out at 0.3 to 4 times the measured value."}, "notes": ["The crystal is taken as perfectly ordered, and any mixing of its elements on one kind of site, as in a solid solution, would usually lower the conductivity, and greatly if their masses differ widely.", "An element's sites are numbered in the order in which the structure lists them.", "Wavevectors q are in the reciprocal axes of the conventional cell.", "The vibrations are calculated without spin–orbit coupling, which can shift them with such heavy atoms.", "The remaining notes are on the crystal's structure and ground state.", "Without spin–orbit coupling, the gap in r²SCAN+rVV10 of a compound of Pb, Bi or Po can be far wider than the real one, as it is in PbTe and Bi₂Te₃.", "With spin–orbit coupling a gap in r²SCAN+rVV10 is usually too narrow, so it needn't be nearer the real one than the gap without."], "caution": "Some of these results are doubtful; see the notes after them.", "structure": {"cell": {"a": 7.459, "b": 9.521, "c": 10.451, "alpha": 75.66, "beta": 84.46, "gamma": 76.63}, "sites": [["Rb", "2i", 0.1072, 0.1397, 0.1963], ["Bi", "2i", 0.1897, 0.292, 0.5663], ["Bi", "2i", 0.3715, 0.643, 0.1224], ["Br", "2i", -0.0057, 0.7809, 0.1599], ["Br", "2i", 0.135, 0.6244, 0.5713], ["Br", "2i", 0.2263, 0.0092, 0.5561], ["Br", "2i", 0.2481, 0.4881, 0.947], ["Br", "2i", 0.382, 0.876, 0.9208], ["Br", "2i", 0.3872, 0.3417, 0.328], ["Br", "2i", 0.4541, 0.7987, 0.2986]], "relaxed_in": "r²SCAN+rVV10", "starting_structure": "a calculated one from the Materials Project"}, "values": {"conductivity_W_per_m_K": null}, "ground_state": {"method": "r²SCAN+rVV10", "program": "dft", "energy_above_hull_meV_per_atom": 6, "magnetic_order": "none"}, "notes_on_the_results": {"notes": ["The conductivity isn't settled, since at 300 K the calculated widths of its phonons are on average 12.6% of their frequencies, and we trust this perturbation theory only up to 8%. Without four-phonon scattering, whose calculated rates are unsure once they are so high, the mean width would be 8.1%. The fitted force constants give no imaginary phonon.", "The solution itself came to 0.23 W/(m K), as a mean over directions. That and the figures below may be far off, and count as no values. In our tests, crystals that were too anharmonic mostly came out at 0.4 to 0.9 times their measured conductivities, but CuI at 4 times. The force constants were fitted to the forces in 142 randomly displaced supercells, with Born charges found by perturbation theory with r²SCAN.", "By direction, the solution came to 0.22 W/(m K) along a, 0.21 along b and 0.26 along c, and its principal values are 0.20, 0.21 and 0.28. The lowest lies 7° from the normal to a and c.", "The heat capacity is 1.16 MJ/(m³ K). In displacements as large as classical thermal motion's, the cubic forces are 25% of the harmonic ones. The strongest bonds set that figure, which says little of a loosely held atom. Over all the modes, most of which carry little heat, the phonons' widths are on average 12.6% of their frequencies, and would be 8.1% without four-phonon scattering. Four-phonon collisions make 27% of the scattering of those that carry the heat.", "Half of the heat is carried by phonons below 18 cm⁻¹, and nine tenths below 156, in a spectrum that reaches 205. Half is carried by free paths of over 1.8 nm, in modes that hold 1.2% of the heat capacity. Half is carried by phonons that are faster than 0.94 km/s, and half by those that live longer than 2.0 ps. These medians follow whichever modes still carry the heat, so more scattering can raise them.", "By frequency, in steps of 20 cm⁻¹ from zero, the shares of the heat are 53, 15, 7, 3, 2, 4, 3, 6 and 5%, with 3% above 180. By branch, counted from the lowest at each wavevector, the first 6 carry 15, 23, 19, 2, 2 and 1%, and the other 54 together 37%.", "These are the 8 modes with the largest shares of the heat on this mesh of 315 wavevectors, each with its number of equivalent wavevectors, its frequency, speed and lifetime, and their joint share: branch 3 at q = (1/9, 0, 0), ×2, 10 cm⁻¹, 2.0 km/s, 10.0 ps, 3.0%; branch 3 at q = (0, 1/7, 0), ×2, 11 cm⁻¹, 2.1 km/s, 8.9 ps, 3.0%; branch 3 at q = (0, 0, 1/5), ×2, 15 cm⁻¹, 2.1 km/s, 5.2 ps, 2.3%; branch 3 at q = (0, 1/7, 1/5), ×2, 17 cm⁻¹, 2.2 km/s, 5.5 ps, 2.3%; branch 2 at q = (0, 0, 1/5), ×2, 8 cm⁻¹, 1.2 km/s, 15 ps, 2.1%; branch 2 at q = (1/9, 0, 0), ×2, 6 cm⁻¹, 1.2 km/s, 20 ps, 2.1%; branch 1 at q = (0, 1/7, 0), ×2, 5 cm⁻¹, 1.00 km/s, 20 ps, 1.5%; branch 3 at q = (1/9, 1/7, 0), ×2, 13 cm⁻¹, 2.0 km/s, 5.0 ps, 1.5%. The modes nearest Γ also stand for the longer waves that the mesh misses, so their shares, and those of the lowest frequencies, depend on the mesh. The four-phonon rates are sampled at random, so the lifetime and share of a mode that is scattered mostly that way can be far off.", "It would be 14% higher without four-phonon scattering, the same with one isotope of each element, and the same by relaxation times, which treat every collision as resisting the flow. Tunnelling between modes gives 66% of it, or 0.15 W/(m K), which is left out of the shares of the heat above. Our own correction for the longest sound waves, which phono3py's mesh samples poorly, gives 5% of the conductivity. In grains of 100 nm, whose walls scatter every phonon, it is 0.23 W/(m K), or 100% as much. That includes 0.15 W/(m K) of tunnelling, which was calculated again with the walls' scattering added to the modes' widths. Of the heat in those grains, tunnelling aside, half is carried below 19 cm⁻¹ and nine tenths below 157, and the lowest three branches carry 55%. With tunnelling, the conductivity within such a grain is 0.22 W/(m K) along a, 0.20 along b and 0.26 along c. Tunnelling isn't calculated again for the mean values without four-phonon scattering and with one isotope of each element, but is held at 0.15 W/(m K).", "By the fitted force constants, the lowest optical mode at Γ is 22 cm⁻¹, with 61% of its kinetic energy on Br (20% on Br5 and 19% on Br1), 22% on Bi (17% on Bi1) and 17% on Rb; and the lowest mode of the waves that double the cell, at q = (1/2, 1/2, 0), is 13 cm⁻¹, with 69% of its kinetic energy on Br (31% on Br5 and 14% on Br1) and 25% on Bi (15% on Bi1). Under 40 cm⁻¹ the fit can be off by tens of cm⁻¹, and can hide a weak instability. A mode can be low because its atoms are heavy, so these shares needn't show which atom is held most loosely.", "At 300 K its phonons are strongly damped. Heat then also shifts their frequencies, which is left out, and can change the value by a third or more.", "A separate calculation of its harmonic spectrum, by frozen waves, found no imaginary mode at its own wavevectors."]}, "run_times": {"this_property": ["Drawing of randomly displaced supercells: 3 s on 4 vCPUs (AMD EPYC).", "r²SCAN+rVV10 single point, 142 runs: from 6 s (60 atoms, 2 k-points) to 52 s (100 atoms, 2 k-points) on 16 vCPUs, summing to 38 min.", "r²SCAN+rVV10 single point, 4 runs (60 atoms, 1 k-point): 15 s each on 4 vCPUs (AMD EPYC), summing to 60 s.", "r²SCAN DFPT permittivity and Born charges with their ground state (20 atoms, 18 k-points, further k-points of its own for the field's response): 46 s on 16 vCPUs (Intel Xeon).", "phono3py and FourPhonon, phonon Boltzmann transport with three-phonon scattering and randomly sampled four-phonon processes, after a fit of force constants to given forces (20 atoms, 315 three-phonon q-points): 13 min on 16 vCPUs (AMD EPYC).", "Together these used 14 vCPU-hours."]}}